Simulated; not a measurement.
{"series": "AlN with n Zn on cation sites and n Ti on cation sites, in a cell of 48 formula units, as a film at +2% strain", "what_changes": "the number n", "about": "These values are gathered from the members' own records, and the series may have further members that aren't given here. A pair of members is compared in the methods that have both. The methods disagree on it if two put it in opposite orders, each by more than any stated margin, and it's otherwise too close to tell if one is within that margin. Signs are counted likewise. A percentage is null where the mean size is within the margin. Agreement between methods doesn't show that they're right.", "quantities": [{"quantity": "the wurtzite phase's gap, in eV", "methods_and_checks": ["DFT, from structures that the learned potential PET-MAD proposed. Each semilocal functional has its own relaxations, and any other method is a single point on those of r²SCAN+rVV10. A film is a bulk cell, strained from its own composition's stress-free wurtzite phase. The gap counts a defect's level. The nearest checks against measurements follow. The HSE06 gap, against AlScN, AlBN, AlYN and ZnMgO films: 12% off on 13 values (mark 10%); the changes are 39% off; 7 of 8 go the right way. This missed our marks."], "members": [{"member": "n = 0 (Al48N48)", "r²SCAN+rVV10": 4.47, "r²SCAN": 4.48, "PBEsol": 3.7, "LDA": 4.0, "HSE06": 5.2, "G₀W₀@r²SCAN": 5.96}, {"member": "n = 4 (Al40Zn4Ti4N48)", "r²SCAN+rVV10": 1.94, "r²SCAN": 1.95, "PBEsol": 1.68, "LDA": 1.66, "HSE06": 2.9}, {"member": "n = 8 (Al32Zn8Ti8N48)", "r²SCAN+rVV10": 1.61, "r²SCAN": 1.62, "PBEsol": 1.39, "LDA": 1.34, "HSE06": 2.55}], "agreement": {"margin": 0.03, "all methods": {"on_each_member's_sign": {"agree": 3, "disagree": 0}, "on_each_pair's_order": {"agree": 3, "disagree": 0}}, "r²SCAN against r²SCAN+rVV10": {"on_each_member's_sign": {"agree": 3, "disagree": 0}, "on_each_pair's_order": {"agree": 3, "disagree": 0}, "mean_difference": 0.01, "mean_absolute_difference_as_percent_of_the_mean_size": 0.4, "mean_absolute_difference_in_changes_between_members_as_percent_of_their_mean_size": 0.0}, "PBEsol against r²SCAN+rVV10": {"on_each_member's_sign": {"agree": 3, "disagree": 0}, "on_each_pair's_order": {"agree": 3, "disagree": 0}, "mean_difference": -0.417, "mean_absolute_difference_as_percent_of_the_mean_size": 15.6, "mean_absolute_difference_in_changes_between_members_as_percent_of_their_mean_size": 19.2}, "LDA against r²SCAN+rVV10": {"on_each_member's_sign": {"agree": 3, "disagree": 0}, "on_each_pair's_order": {"agree": 3, "disagree": 0}, "mean_difference": -0.34, "mean_absolute_difference_as_percent_of_the_mean_size": 12.7, "mean_absolute_difference_in_changes_between_members_as_percent_of_their_mean_size": 7.0}, "HSE06 against r²SCAN+rVV10": {"on_each_member's_sign": {"agree": 3, "disagree": 0}, "on_each_pair's_order": {"agree": 3, "disagree": 0}, "mean_difference": 0.877, "mean_absolute_difference_as_percent_of_the_mean_size": 32.8, "mean_absolute_difference_in_changes_between_members_as_percent_of_their_mean_size": 8.0}}}, {"quantity": "the barrier to uniform reversal by the layered hexagonal structure, in meV per formula unit", "methods_and_checks": ["DFT, from structures that the learned potential PET-MAD proposed. Each semilocal functional has its own relaxations, and any other method is a single point on those of r²SCAN+rVV10. A film is a bulk cell, strained from its own composition's stress-free wurtzite phase. A barrier is its top over the starting state, so it leaves out the larger climb from any lower structure on the way. Barriers have no measured values. The nearest checks against measurements follow, for r²SCAN+rVV10. The steepest slope of a uniform reversal's energy against its polarisation, in stress-free cells, against alloy films' coercive fields: 4.0 times as large on 9 values (mark 50%). This missed our marks. In clamped AlScN it's 6 times. Films switch by nuclei and moving walls. That slope's relative changes, against those of coercive fields: the changes are 39% off; 12 of 14 go the right way. This met our marks."], "members": [{"member": "n = 0 (Al48N48)", "r²SCAN+rVV10": 282.4, "r²SCAN": 290.3, "PBEsol": 250.1, "LDA": 252.0, "HSE06": 280.7, "RPA@r²SCAN": 287.3}, {"member": "n = 4 (Al40Zn4Ti4N48)", "r²SCAN+rVV10": 221.4, "r²SCAN": 229.8, "PBEsol": 189.5, "LDA": 189.0, "HSE06": 222.1}, {"member": "n = 8 (Al32Zn8Ti8N48)", "r²SCAN+rVV10": 199.2, "r²SCAN": 208.4, "PBEsol": 169.2, "LDA": 166.5, "HSE06": 204.9}], "agreement": {"margin": 2.0, "all methods": {"on_each_member's_sign": {"agree": 3, "disagree": 0}, "on_each_pair's_order": {"agree": 3, "disagree": 0}}, "r²SCAN against r²SCAN+rVV10": {"on_each_member's_sign": {"agree": 3, "disagree": 0}, "on_each_pair's_order": {"agree": 3, "disagree": 0}, "mean_difference": 8.5, "mean_absolute_difference_as_percent_of_the_mean_size": 3.6, "mean_absolute_difference_in_changes_between_members_as_percent_of_their_mean_size": 1.6}, "PBEsol against r²SCAN+rVV10": {"on_each_member's_sign": {"agree": 3, "disagree": 0}, "on_each_pair's_order": {"agree": 3, "disagree": 0}, "mean_difference": -31.4, "mean_absolute_difference_as_percent_of_the_mean_size": 13.4, "mean_absolute_difference_in_changes_between_members_as_percent_of_their_mean_size": 2.8}, "LDA against r²SCAN+rVV10": {"on_each_member's_sign": {"agree": 3, "disagree": 0}, "on_each_pair's_order": {"agree": 3, "disagree": 0}, "mean_difference": -31.8, "mean_absolute_difference_as_percent_of_the_mean_size": 13.6, "mean_absolute_difference_in_changes_between_members_as_percent_of_their_mean_size": 2.8}, "HSE06 against r²SCAN+rVV10": {"on_each_member's_sign": {"agree": 3, "disagree": 0}, "on_each_pair's_order": {"agree": 3, "disagree": 0}, "mean_difference": 1.57, "mean_absolute_difference_as_percent_of_the_mean_size": 1.2, "mean_absolute_difference_in_changes_between_members_as_percent_of_their_mean_size": 8.9}}}, {"quantity": "the barrier on the lowest free path found, in meV per formula unit", "methods_and_checks": ["DFT, from structures that the learned potential PET-MAD proposed. Each semilocal functional has its own relaxations, and any other method is a single point on those of r²SCAN+rVV10. A film is a bulk cell, strained from its own composition's stress-free wurtzite phase. A barrier is its top over the starting state, so it leaves out the larger climb from any lower structure on the way. On a free path the rows of atoms needn't reverse in step, so its barrier depends on the cell's size. The main method is r²SCAN+rVV10. The other methods have only the saddle that is highest in the main one. Barriers have no measured values. The nearest checks against measurements follow, for r²SCAN+rVV10. The steepest slope of a uniform reversal's energy against its polarisation, in stress-free cells, against alloy films' coercive fields: 4.0 times as large on 9 values (mark 50%). This missed our marks. In clamped AlScN it's 6 times. Films switch by nuclei and moving walls. That slope's relative changes, against those of coercive fields: the changes are 39% off; 12 of 14 go the right way. This met our marks."], "members": [{"member": "n = 0 (Al48N48)", "r²SCAN+rVV10": 86.8, "r²SCAN": 83.9, "PBEsol": 84.0, "LDA": 87.0, "HSE06": 84.4}, {"member": "n = 4 (Al40Zn4Ti4N48)", "r²SCAN+rVV10": 73.0, "r²SCAN": 70.3, "PBEsol": 69.9, "LDA": 72.7, "HSE06": 70.1}, {"member": "n = 8 (Al32Zn8Ti8N48)", "r²SCAN+rVV10": 72.1, "r²SCAN": 69.7, "PBEsol": 67.9, "LDA": 70.3, "HSE06": 69.6}], "agreement": {"margin": 2.0, "all methods": {"on_each_member's_sign": {"agree": 3, "disagree": 0}, "on_each_pair's_order": {"agree": 2, "disagree": 0, "too_close_to_tell": 1}}, "r²SCAN against r²SCAN+rVV10": {"on_each_member's_sign": {"agree": 3, "disagree": 0}, "on_each_pair's_order": {"agree": 2, "disagree": 0, "too_close_to_tell": 1}, "mean_difference": -2.67, "mean_absolute_difference_as_percent_of_the_mean_size": 3.4, "mean_absolute_difference_in_changes_between_members_as_percent_of_their_mean_size": 3.4}, "PBEsol against r²SCAN+rVV10": {"on_each_member's_sign": {"agree": 3, "disagree": 0}, "on_each_pair's_order": {"agree": 2, "disagree": 0, "too_close_to_tell": 1}, "mean_difference": -3.37, "mean_absolute_difference_as_percent_of_the_mean_size": 4.4, "mean_absolute_difference_in_changes_between_members_as_percent_of_their_mean_size": 9.5}, "LDA against r²SCAN+rVV10": {"on_each_member's_sign": {"agree": 3, "disagree": 0}, "on_each_pair's_order": {"agree": 2, "disagree": 0, "too_close_to_tell": 1}, "mean_difference": -0.633, "mean_absolute_difference_as_percent_of_the_mean_size": 1.0, "mean_absolute_difference_in_changes_between_members_as_percent_of_their_mean_size": 13.6}, "HSE06 against r²SCAN+rVV10": {"on_each_member's_sign": {"agree": 3, "disagree": 0}, "on_each_pair's_order": {"agree": 2, "disagree": 0, "too_close_to_tell": 1}, "mean_difference": -2.6, "mean_absolute_difference_as_percent_of_the_mean_size": 3.4, "mean_absolute_difference_in_changes_between_members_as_percent_of_their_mean_size": 3.4}}}, {"quantity": "the polarisation that reverses by the layered hexagonal structure, in μC/cm²", "methods_and_checks": ["DFT, from structures that the learned potential PET-MAD proposed. Each semilocal functional has its own relaxations, and any other method is a single point on those of r²SCAN+rVV10. A film is a bulk cell, strained from its own composition's stress-free wurtzite phase. The nearest checks against measurements follow, for r²SCAN+rVV10. The polarisation, against the remanent one of AlScN, AlBN, AlYN, AlGdN, GaScN and ZnMgO films: 7% off on 15 values (mark 10%); the changes are 37% off; 6 of 6 go the right way. This met our marks."], "members": [{"member": "n = 0 (Al48N48)", "r²SCAN+rVV10": 125.6, "r²SCAN": 125.4, "PBEsol": 124.0, "LDA": 126.0}, {"member": "n = 4 (Al40Zn4Ti4N48)", "r²SCAN+rVV10": 120.4, "r²SCAN": 120.6, "PBEsol": 118.8, "LDA": 120.3}, {"member": "n = 8 (Al32Zn8Ti8N48)", "r²SCAN+rVV10": 118.5, "r²SCAN": 118.8, "PBEsol": 117.2}], "agreement": {"margin": 0.3, "all methods": {"on_each_member's_sign": {"agree": 3, "disagree": 0}, "on_each_pair's_order": {"agree": 3, "disagree": 0}}, "r²SCAN against r²SCAN+rVV10": {"on_each_member's_sign": {"agree": 3, "disagree": 0}, "on_each_pair's_order": {"agree": 3, "disagree": 0}, "mean_difference": 0.1, "mean_absolute_difference_as_percent_of_the_mean_size": 0.2, "mean_absolute_difference_in_changes_between_members_as_percent_of_their_mean_size": 7.0}, "PBEsol against r²SCAN+rVV10": {"on_each_member's_sign": {"agree": 3, "disagree": 0}, "on_each_pair's_order": {"agree": 3, "disagree": 0}, "mean_difference": -1.5, "mean_absolute_difference_as_percent_of_the_mean_size": 1.2, "mean_absolute_difference_in_changes_between_members_as_percent_of_their_mean_size": 4.2}, "LDA against r²SCAN+rVV10": {"on_each_member's_sign": {"agree": 2, "disagree": 0}, "on_each_pair's_order": {"agree": 1, "disagree": 0}, "mean_difference": 0.15, "mean_absolute_difference_as_percent_of_the_mean_size": 0.2, "mean_absolute_difference_in_changes_between_members_as_percent_of_their_mean_size": 9.6}}}]}